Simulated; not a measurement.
{"formula": "Li3CeCl7", "space_group": "Cm", "property": "effective masses", "method": {"name": "r²SCAN+rVV10 without spin–orbit coupling or phonons, as the bare bands' conductivity masses, averaged over each edge's carriers at 300 K", "program": "The DFT code and BoltzTraP2 26.3.1"}, "notes": ["A carrier's mass is the harmonic mean over directions.", "The distance to the next band is the least at one k-point, among the states within 0.1 eV of the edge.", "A density-of-states mass gives the effective density of states at 300 K, and can lie under the conductivity mass where a band isn't parabolic.", "Values are capped at 50 mₑ. A heavier mass is only rough, and the interpolation's noise can make it far too light.", "Coordinates of k are in the reciprocal axes of the conventional cell.", "The remaining notes are on the crystal's structure and ground state.", "The gap of a halide in r²SCAN+rVV10 is typically 25 to 35% too narrow, by our tests."], "caution": "Some of these results are doubtful; see the notes after them.", "values": {"electron_mass_mₑ": "over 50", "electron_masses_by_direction_mₑ": {"along a": "over 50", "along b": "over 50", "normal to the ab plane": "over 50"}, "electron_density_of_states_mass_mₑ": 30, "effective_density_of_conduction_states_at_300_K_per_cm3": 4.1e+21, "conduction_bottom_at": "zone-boundary point k = (1, 0, 0)", "distance_to_the_next_conduction_band_eV": 0.07, "hole_mass_mₑ": 3.8, "hole_masses_by_direction_mₑ": {"at 3° from a": 2.1, "along b": 5.9, "at 3° from the normal to the ab plane": 6.4}, "hole_density_of_states_mass_mₑ": 5.4, "effective_density_of_valence_states_at_300_K_per_cm3": 3.2e+20, "valence_top_at": "zone-boundary point k = (0, 0, 0.5)", "distance_to_the_next_valence_band_eV": 0.07}, "structure": {"cell": {"a": 11.463, "b": 7.712, "c": 7.901, "beta": 130.17}, "sites": [["Li", "2a", 0, 0, 0], ["Li", "4b", 0.1183, 0.2256, 0.5731], ["Ce", "2a", 0.6008, 0, -0.0008], ["Cl", "2a", 0.3002, 0, 0.8067], ["Cl", "2a", 0.7222, 0, 0.7632], ["Cl", "2a", 0.9014, 0, 0.3081], ["Cl", "4b", 0.0055, 0.2162, 0.7572], ["Cl", "4b", 0.1212, 0.2574, 0.2633]], "relaxed_in": "r²SCAN+rVV10", "starting_structure": "a calculated one from the Alexandria database"}, "ground_state": {"method": "r²SCAN+rVV10", "program": "dft", "energy_above_hull_meV_per_atom": 58, "magnetic_order": "none"}, "notes_on_the_results": {"notes": ["Electrons, whose edge lies at the zone-boundary point k = (1, 0, 0): 220 mₑ along a, 290 along b and 500 normal to the ab plane, with a harmonic mean of 300. Their density-of-states mass, with all bands and valleys, is 30.1 mₑ. At the edge's own wavevector, the next band lies 0.11 eV higher. Among the states within 0.1 eV of the edge, that vertical distance falls to about 0.07 eV.", "The gap of these bands, 1.39 eV, is well under HSE06's with spin–orbit coupling, 2.41, so their edges may be other states than the real ones, or have other shapes.", "The conduction band may be cerium's 4f, which r²SCAN misplaces."], "on_the_method": {"known_error": "We have no test on bands as narrow as its electrons' and holes', whose masses depend strongly on the functional, and whose real carriers often hop as small polarons."}}, "run_times": {"this_property": ["r²SCAN+rVV10 single point with band energies, 5 runs (11 atoms, 32 k-points): from 12 s (bands at 68 k-points) to 30 s (bands at 302 k-points) on 16 vCPUs (Intel Xeon), summing to 98 s.", "BoltzTraP2, band interpolation and Boltzmann transport (11 atoms, 13 bands, 408 irreducible k-points): 9 s on 4 vCPUs (AMD EPYC).", "Together these used 27 vCPU-minutes."]}}